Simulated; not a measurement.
{"material": "amorphous SiO₂/largely crystalline HfO₂ with an oxide layer of 75% Ac and 25% Ga", "family": "dipole layers between amorphous silica and largely crystalline hafnia", "design": {"dopant": "Ac", "codopant": "Ga", "share": 25}, "added_cations_1e14_per_cm2": {"Ac": 5.44, "Ga": 1.81}, "method": "Learned potentials made this structure. NEP89 quenched the two films, and PET-MAD relaxed them, and then, with every mass set to 25 u, melted the middle of the stack at 5000 K, held it at 3200 K for 4.5 ps, cooled it to 1400 K in 9 ps and then to 100 K, and relaxed it. r²SCAN at 500 eV (PAW, Γ point, dipole correction) then relaxed it for up to 12 steps, towards 0.12 eV/Å. Atoms tagged 0 stayed where the potentials put them, and those tagged 2 moved as one body. The undoped stacks' and crystalline oxides' values were calculated beforehand in the DFT code, with the same PAW files. A threshold shift is the vacuum step of a blank, which is the same stack with a layer of HfO₂, less this stack's.", "check_against_measurements": "This method missed its check: for six elements, differences between mean shifts were 0.32 V off, where 0.25 was allowed and predicting no change gives 0.44. That supports a large change's direction, and not its size. The other quantities are unchecked. No measured shift was compared for Ac. No measured shift was compared for Ga.", "limits": "There is no silicon channel, gate metal or fixed charge, and the layer was put at the interface by hand. The potentials have no explicit long-range electrostatics. PET-MAD's energies favour large dipoles more than r²SCAN's do, so it probably exaggerates differences between layers. The slab's free faces can set its gap. The melt's height is fixed by an assumed volume for each oxide, which the added thickness mostly repeats.", "note": "This is one small glass. Its step scatters from glass to glass by 0.6 to 1.2 V, depending on the layer, so only the mean of many is a prediction. A state's shares are as the DFT code divides it among the atoms, and another division would give other shares.", "zero_of_the_shifts": "The blank only adds HfO₂ to HfO₂, which should shift nothing, yet its vacuum step lies 0.26 ± 0.05 V from that of the stack with no layer, for an unknown cause. So the zero of these shifts is unsure by about that much, and those from the blank were mostly more negative than the measured ones.", "threshold_shift_of_all_cells_V": {"mean": -0.491, "standard_error": 0.072, "cells": 126, "mean_from_the_stack_with_no_layer": -0.238}, "r2SCAN": {"vacuum_step_hafnia_less_silica_eV": 0.104, "slab_gap_eV": 3.705, "highest_filled_state_shares": {"O": 0.94, "Si": 0.0, "Hf": 0.03, "Ga": 0.0, "Ac": 0.02}, "lowest_empty_state_shares": {"O": 0.69, "Si": 0.24, "Hf": 0.01, "Ga": 0.01, "Ac": 0.04}, "threshold_shift_V": -1.605, "largest_force_left_eV_per_angstrom": 0.676, "dopants": {"Ac": {"effective_coordination_number": 6.31, "oxygen_bond_angstrom": 2.547, "share_of_its_oxygens_on_Si": 0.3, "share_of_its_oxygens_on_Hf": 0.83}, "Ga": {"effective_coordination_number": 4.42, "oxygen_bond_angstrom": 1.899, "share_of_its_oxygens_on_Si": 0.22, "share_of_its_oxygens_on_Hf": 0.78}}, "Si_O_Si_bridges": 43, "oxygens_on_one_Si": 10, "O_O_bonds": 0}, "structure_from_the_learned_potentials": {"cell_angstrom": [10.5, 10.5, 30.0], "elements": "O Si O O O O Si O O O Si O O O Si O O Si O Si O Si O O O Si O Si Si O Si Si O O O O Si O O O O O Si O O O O O Si Si Si Si O O O O O O O O Si O O Si Si Si O O Si O Si O O Hf O Hf Hf Hf Hf O Hf O Hf Hf O O Hf O Hf O Hf O Hf O O Hf O O O Hf O Hf O O O O O O O O O O Hf O O O O O O O O O O O Hf Hf Hf O Hf O O Hf O O O O Hf O Hf O Hf O O O O Ga Ga O Ac O Ac O O O O O Ac O Ac O O Ac Ac O", "tags": "01010000100110100100010101110100001000111101111011010101101111101001001111221122122112121211222211111221222112212122211112221221111212111222212111111111111111111111", "positions_angstrom": [[2.121, 7.28, 5.418], [5.572, 8.491, 9.974], [10.264, 1.556, 8.153], [8.788, 5.103, 14.686], [2.691, 8.242, 7.908], [8.355, 8.876, 6.973], [4.831, 10.38, 6.302], [0.05, 10.174, 6.193], [9.997, 1.542, 14.699], [6.27, 8.581, 8.541], [0.687, 0.964, 6.93], [3.879, 10.335, 12.613], [3.709, 5.934, 10.868], [10.127, 7.461, 5.79], [3.522, 8.937, 13.414], [0.096, 8.623, 8.205], [5.405, 4.219, 6.568], [5.24, 5.675, 10.386], [1.073, 3.748, 7.758], [0.381, 2.865, 8.913], [3.674, 9.359, 5.724], [9.088, 3.943, 11.116], [3.021, 3.514, 5.895], [0.349, 1.317, 12.11], [0.8, 4.905, 5.435], [7.707, 5.018, 13.51], [1.455, 5.002, 14.044], [6.461, 3.091, 11.847], [0.868, 6.426, 6.002], [5.747, 4.333, 11.082], [1.425, 3.586, 6.183], [3.498, 0.993, 8.525], [4.831, 1.484, 5.828], [4.603, 10.494, 7.895], [0.321, 9.773, 13.486], [6.742, 6.724, 6.811], [9.913, 8.779, 6.743], [4.023, 2.496, 8.127], [3.672, 0.791, 10.138], [2.79, 7.918, 12.375], [0.341, 9.665, 16.17], [7.902, 9.015, 15.387], [6.857, 8.356, 7.055], [7.904, 2.807, 11.15], [3.966, 8.391, 10.071], [9.659, 3.804, 9.583], [6.079, 7.102, 10.749], [1.055, 6.288, 7.621], [2.969, 7.38, 10.874], [2.619, 3.926, 13.955], [1.317, 7.613, 8.511], [0.849, 8.974, 14.797], [0.813, 2.128, 5.78], [0.133, 7.557, 14.641], [2.126, 0.716, 7.672], [5.522, 1.772, 11.844], [2.433, 3.074, 12.541], [6.137, 9.443, 6.059], [8.424, 0.33, 13.204], [1.554, 7.331, 10.089], [4.694, 0.461, 11.359], [1.416, 2.566, 10.125], [6.598, 6.202, 13.837], [5.452, 5.758, 7.182], [10.024, 0.657, 13.325], [3.242, 7.932, 6.39], [4.287, 6.706, 6.575], [5.867, 9.805, 10.944], [4.372, 2.923, 6.584], [5.309, 5.519, 8.788], [1.1, 2.69, 11.723], [1.576, 6.278, 16.817], [4.178, 9.696, 20.807], [9.087, 8.698, 17.022], [2.566, 3.32, 22.56], [4.316, 4.735, 23.046], [7.977, 0.972, 15.33], [9.362, 3.323, 20.454], [4.316, 9.982, 23.06], [6.07, 5.847, 22.766], [3.957, 0.693, 19.274], [9.565, 3.317, 22.564], [0.816, 4.732, 23.046], [2.632, 8.408, 20.348], [4.506, 6.973, 16.459], [2.566, 0.595, 22.764], [9.684, 8.336, 20.511], [4.315, 8.608, 24.532], [0.26, 5.7, 15.425], [7.812, 3.359, 24.519], [4.349, 5.522, 18.07], [7.339, 8.73, 18.076], [9.567, 2.066, 24.148], [2.565, 8.568, 22.576], [4.312, 3.363, 24.517], [0.817, 9.98, 23.06], [4.085, 4.622, 14.079], [4.669, 3.425, 18.461], [2.021, 1.816, 19.308], [0.702, 5.73, 18.485], [4.366, 2.12, 20.637], [7.818, 4.732, 23.05], [0.815, 6.166, 24.577], [7.992, 9.749, 20.805], [4.316, 0.924, 24.576], [6.063, 3.322, 22.562], [6.063, 8.57, 22.576], [0.805, 4.15, 20.9], [0.051, 4.041, 16.647], [0.816, 0.922, 24.578], [0.819, 3.361, 24.517], [6.055, 0.461, 15.078], [2.566, 7.313, 24.156], [4.268, 4.711, 20.94], [7.821, 6.166, 24.58], [9.566, 0.589, 22.769], [6.068, 0.595, 22.766], [2.463, 4.771, 18.8], [0.88, 9.705, 21.013], [7.718, 4.393, 21.0], [0.9, 7.225, 19.881], [9.567, 5.845, 22.762], [9.564, 8.566, 22.575], [4.316, 6.168, 24.576], [5.893, 3.583, 20.251], [7.814, 9.98, 23.062], [6.066, 2.07, 24.147], [9.625, 4.534, 18.955], [2.695, 3.466, 20.392], [7.467, 2.401, 19.462], [5.577, 4.804, 16.401], [2.567, 2.071, 24.146], [2.506, 9.111, 14.675], [2.565, 5.847, 22.761], [3.774, 0.78, 17.205], [9.858, 9.517, 18.834], [7.906, 0.406, 19.089], [7.816, 0.921, 24.582], [9.568, 7.313, 24.156], [0.816, 8.608, 24.532], [6.068, 7.316, 24.157], [8.589, 0.461, 17.144], [7.811, 8.607, 24.533], [8.464, 6.978, 20.102], [5.873, 0.226, 18.788], [0.776, 0.319, 19.542], [5.051, 5.931, 14.995], [2.542, 2.807, 15.152], [6.286, 7.71, 20.214], [9.811, 1.476, 19.663], [0.973, 1.892, 16.676], [2.34, 9.787, 18.938], [10.433, 3.785, 12.0], [3.925, 7.248, 19.286], [6.106, 5.455, 19.043], [4.926, 8.371, 13.993], [7.207, 8.617, 13.233], [7.4, 2.663, 16.049], [4.916, 2.505, 15.965], [8.36, 5.203, 11.962], [6.834, 3.6, 13.365], [5.262, 9.272, 16.642], [7.941, 4.676, 17.244], [9.511, 6.721, 17.167]]}, "structure_after_r2SCAN": {"cell_angstrom": [10.5, 10.5, 30.0], "elements": "O Si O O O O Si O O O Si O O O Si O O Si O Si O Si O O O Si O Si Si O Si Si O O O O Si O O O O O Si O O O O O Si Si Si Si O O O O O O O O Si O O Si Si Si O O Si O Si O O Hf O Hf Hf Hf Hf O Hf O Hf Hf O O Hf O Hf O Hf O Hf O O Hf O O O Hf O Hf O O O O O O O O O O Hf O O O O O O O O O O O Hf Hf Hf O Hf O O Hf O O O O Hf O Hf O Hf O O O O Ga Ga O Ac O Ac O O O O O Ac O Ac O O Ac Ac O", "tags": "01010000100110100100010101110100001000111101111011010101101111101001001111221122122112121211222211111221222112212122211112221221111212111222212111111111111111111111", "positions_angstrom": [[2.121, 7.28, 5.418], [5.553, 8.457, 9.964], [10.264, 1.556, 8.153], [9.132, 4.759, 14.659], [2.691, 8.242, 7.908], [8.355, 8.876, 6.973], [4.831, 10.38, 6.302], [0.05, 10.174, 6.193], [10.451, 0.958, 14.533], [6.27, 8.581, 8.541], [0.687, 0.964, 6.93], [3.928, 10.254, 12.599], [3.727, 5.862, 10.834], [10.127, 7.461, 5.79], [3.674, 8.785, 13.338], [0.096, 8.623, 8.205], [5.405, 4.219, 6.568], [5.274, 5.631, 10.399], [1.073, 3.748, 7.758], [0.381, 2.865, 8.913], [3.674, 9.359, 5.724], [9.196, 3.648, 11.162], [3.021, 3.514, 5.895], [0.888, 0.667, 11.97], [0.8, 4.905, 5.435], [8.004, 4.77, 13.527], [1.783, 4.588, 13.861], [6.529, 3.02, 11.812], [0.868, 6.426, 6.002], [5.885, 4.328, 11.077], [1.425, 3.586, 6.183], [3.498, 0.993, 8.525], [4.831, 1.484, 5.828], [4.603, 10.494, 7.895], [0.518, 9.104, 13.454], [6.742, 6.724, 6.811], [9.913, 8.779, 6.743], [4.023, 2.496, 8.127], [3.676, 0.75, 10.125], [2.79, 7.845, 12.336], [0.565, 9.439, 16.187], [8.528, 8.336, 14.905], [6.857, 8.356, 7.055], [7.891, 2.673, 10.989], [3.961, 8.319, 10.04], [9.767, 3.807, 9.639], [6.104, 7.07, 10.715], [1.055, 6.288, 7.621], [2.975, 7.299, 10.855], [2.986, 3.546, 13.681], [1.317, 7.613, 8.511], [1.151, 8.642, 14.897], [0.813, 2.128, 5.78], [0.629, 7.134, 15.194], [2.126, 0.716, 7.672], [5.526, 1.747, 11.804], [2.612, 2.681, 12.322], [6.137, 9.443, 6.059], [8.849, -0.06, 12.895], [1.554, 7.283, 10.067], [4.705, 0.424, 11.349], [1.461, 2.376, 10.005], [6.878, 5.915, 13.829], [5.452, 5.758, 7.182], [10.434, 0.092, 13.15], [3.242, 7.932, 6.39], [4.287, 6.706, 6.575], [5.864, 9.795, 10.863], [4.372, 2.923, 6.584], [5.309, 5.519, 8.788], [1.26, 2.202, 11.623], [2.208, 5.149, 16.869], [4.196, 8.446, 20.575], [9.387, 7.712, 16.635], [2.573, 2.042, 22.272], [4.323, 3.456, 22.758], [8.504, 0.231, 15.218], [9.349, 2.177, 20.147], [4.323, 8.704, 22.771], [6.077, 4.568, 22.478], [4.082, -0.64, 18.932], [9.572, 2.038, 22.276], [0.823, 3.454, 22.758], [2.609, 7.206, 20.092], [4.655, 6.242, 16.202], [2.573, -0.684, 22.475], [9.699, 7.102, 20.204], [4.322, 7.33, 24.243], [0.717, 5.06, 15.444], [7.819, 2.081, 24.231], [4.232, 4.549, 17.635], [7.596, 6.947, 17.182], [9.574, 0.788, 23.86], [2.572, 7.29, 22.288], [4.319, 2.084, 24.229], [0.824, 8.702, 22.771], [4.391, 4.32, 13.485], [4.902, 2.501, 17.951], [2.08, 0.536, 18.991], [0.839, 4.5, 18.368], [4.455, 0.94, 20.058], [7.825, 3.454, 22.761], [0.822, 4.888, 24.289], [8.041, 8.507, 20.556], [4.324, -0.355, 24.288], [6.07, 2.044, 22.274], [6.07, 7.292, 22.288], [0.822, 2.973, 20.585], [0.403, 3.339, 16.439], [0.824, -0.356, 24.29], [0.826, 2.083, 24.229], [6.669, -0.249, 14.585], [2.573, 6.035, 23.867], [4.241, 3.413, 20.666], [7.828, 4.888, 24.292], [9.573, -0.689, 22.48], [6.075, -0.684, 22.478], [2.499, 3.287, 18.487], [0.894, 8.526, 20.697], [7.736, 3.266, 20.68], [0.934, 5.969, 19.821], [9.574, 4.566, 22.474], [9.571, 7.288, 22.287], [4.323, 4.889, 24.287], [5.9, 2.581, 19.789], [7.822, 8.702, 22.773], [6.073, 0.792, 23.859], [9.693, 3.336, 18.624], [2.706, 2.155, 20.148], [7.44, 1.185, 19.351], [5.705, 4.022, 16.038], [2.574, 0.793, 23.857], [2.766, 8.942, 14.683], [2.572, 4.568, 22.473], [4.243, -0.198, 16.964], [9.844, 8.362, 18.569], [8.004, -0.667, 18.979], [7.823, -0.357, 24.293], [9.575, 6.034, 23.867], [0.823, 7.33, 24.243], [6.075, 6.037, 23.869], [8.293, -0.753, 17.007], [7.818, 7.328, 24.245], [8.455, 5.82, 19.669], [6.034, -1.391, 18.644], [0.815, -0.904, 19.157], [5.298, 5.3, 14.754], [3.109, 2.476, 14.911], [6.219, 6.704, 19.871], [9.868, 0.306, 19.456], [1.619, 1.312, 16.468], [2.418, 8.555, 18.619], [10.418, 3.037, 12.026], [3.839, 5.988, 19.105], [6.038, 4.493, 18.789], [5.089, 8.117, 13.67], [7.435, 8.417, 12.908], [7.839, 1.874, 15.958], [5.405, 1.663, 15.674], [8.68, 4.97, 11.996], [7.082, 3.384, 13.316], [5.825, 8.368, 16.221], [8.021, 4.305, 17.156], [10.118, 5.798, 17.165]]}, "run_times": ["melt and quench of 2 cells with the learned potential PET-MAD, 64 runs (164 atoms): 3,773 to 7,438 s each on 4 vCPUs (AMD EPYC).", "r²SCAN relaxation, 128 runs (164 atoms): 340 to 8,489 s each on 16 vCPUs (AMD EPYC, Intel Xeon).", "HSE06 single point, 4 runs (164 atoms): 819 to 1,460 s each on 16 vCPUs (AMD EPYC)."]}